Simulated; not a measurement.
{"formula": "BaLaAu3", "space_group": "Cmcm", "property": "relaxed structure and formation energy", "method": {"name": "r²SCAN", "program": "dft", "known_error": "On alloys and other crystals with few anions or none in our tests, it missed measured formation enthalpies by 0.05 eV per atom and volumes by 1.5% on average. Its competing phases and elements may have used any of our builds. Put on one zero, their energies agreed within 0.13 meV per atom in nine of ten, but about one magnetic run in fifty ended in another state."}, "notes": ["A learned potential took the relaxation's first steps, and DFT finished it. No distortion of lower symmetry was looked for, except any that an order of spins or orbitals brings, so the crystal may be unstable against one.", "The values with spin–orbit coupling rest on a further run, with no atom moved. All the others leave it out.", "The hull is built from a list of measured and predicted phases of these elements, in the same method. Most of those were relaxed by a learned potential and then loosely by DFT, which in a few left the potential's cell as it was.", "In our tests the cohesive energies of 22 transition metals missed by 0.4 eV per atom on average, and a compound carries its elements' errors in proportion.", "The states at the Fermi level are averaged over about 0.1 eV.", "A label such as Au1 counts that element's sites, in the structure's order.", "The formation energy is relative to bcc Ba, double hcp La and fcc Au.", "Our list of phases has no other structure of this formula, so none was compared."], "structure": {"cell": {"a": 4.169, "b": 29.153, "c": 4.664}, "sites": [["Ba", "4c", 0, 0.0722, 0.25], ["La", "4c", 0, 0.7976, 0.25], ["Au", "4c", 0, 0.3765, 0.25], ["Au", "4c", 0, 0.4732, 0.25], ["Au", "4c", 0, 0.6882, 0.25]], "relaxed_in": "r²SCAN", "before_relaxation": {"source": "a calculated one from the Alexandria database", "space_group": "Cmcm", "cell": {"a": 4.169, "b": 29.352, "c": 4.731}, "sites": [["Ba", "4c", 0, 0.0733, 0.25], ["La", "4c", 0, 0.7968, 0.25], ["Au", "4c", 0, 0.3758, 0.25], ["Au", "4c", 0, 0.4731, 0.25], ["Au", "4c", 0, 0.6888, 0.25]]}}, "values": {"formation_energy_eV_per_atom": -0.853, "energy_above_hull_meV_per_atom": 1, "cohesive_energy_eV_per_atom": 4.1, "band_gap_eV": 0.0, "states_at_fermi_level_per_eV_per_atom": 0.52, "unenhanced_sommerfeld_coefficient_mJ_per_K2_per_mol_of_atoms": 1.23, "density_g_per_cm3": 10.16, "volume_Å3_per_atom": 28.34, "magnetic_order": "none", "formation_energy_with_spin_orbit_eV_per_atom": -0.854, "band_gap_with_spin_orbit_eV": 0.0, "states_at_fermi_level_with_spin_orbit_per_eV_per_atom": 0.52, "dimensions_of_bonding": 3, "is_polar": false, "nearest_neighbours_Å": {"Au–Au": 2.81, "La–Au": 3.1, "Ba–Au": 3.4}, "neighbours": {"Ba": "12 Au at 3.40 to 3.97 Å", "La": "7 Au (2 at 3.10, 4 at 3.16 and 1 at 3.19 Å)", "Au1": "3 Au (1 at 2.82 and 2 at 3.00 Å), 2 La at 3.10 Å and 4 Ba at 3.47 Å", "Au2": "3 Au (2 at 2.81 and 1 at 2.82 Å) and 6 Ba (4 at 3.40 and 2 at 3.56 Å)", "Au3": "2 Au at 3.00 Å, 5 La (4 at 3.16 and 1 at 3.19 Å) and 2 Ba at 3.97 Å"}, "lowest_mixture_of_other_formulas": [{"formula": "Ba3Au5", "space_group": "Cmcm", "share_of_atoms": 0.533, "formation_energy_eV_per_atom": -0.81, "structure_is_by_analogy": true}, {"formula": "La3Au4", "space_group": "R-3", "share_of_atoms": 0.467, "formation_energy_eV_per_atom": -0.904, "structure_is_by_analogy": true}], "energy_above_that_mixture_meV_per_atom": 1}, "notes_on_the_results": {"notes": ["The relaxed crystal is itself among the listed phases, one from Alexandria.", "No lower state came from starting with parallel or opposed spins."]}, "run_times": {"relaxation_and_ground_state": ["The learned potential PET-MAD, first guess at the structure, which DFT may not use (10 atoms): 13 s on 4 vCPUs (AMD EPYC).", "r²SCAN single point, 8 runs (10 atoms): from 11 s (200 k-points, light settings) to 39 s (120 k-points, spin-polarised, light settings) on 4 vCPUs (AMD EPYC), summing to 2.8 min.", "r²SCAN single point, 5 runs: from 10 s (10 atoms, 432 k-points) to 38 s (20 atoms, 100 k-points, spin-polarised, light settings) on 16 vCPUs (AMD EPYC), summing to 1.9 min.", "r²SCAN relaxation (10 atoms, 160 k-points, 5 steps): 16 s on 16 vCPUs (AMD EPYC).", "r²SCAN single point with band energies (10 atoms, 200 k-points, bands at 177 k-points): 18 s on 16 vCPUs (AMD EPYC).", "r²SCAN single point with density of states (10 atoms, 100 k-points, 800-point k-mesh for the density of states): 16 s on 16 vCPUs (AMD EPYC).", "r²SCAN+SOC single point with density of states (10 atoms, 100 k-points, 800-point k-mesh for the density of states): 42 s on 16 vCPUs (AMD EPYC).", "Together these used 66 vCPU-minutes."]}}